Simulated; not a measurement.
{"formula": "AgAlSeS", "space_group": "I2_12_12_1", "property": "surface energy and band edges", "of": {"face": "(1 1 0)", "terminations": ["S, with AgAl at 0.21 Å beneath it as cut", "Se, with AgAl at 0.12 Å beneath it as cut"]}, "method": {"name": "r²SCAN on a slab, with HSE06 for the band edges that are marked so", "program": "dft", "known_error": "In our tests on ten faces, ionisation energies were on average 0.4 eV off in HSE06 and 0.8 in r²SCAN, and up to 1.1 and 1.7 too low (MgO), and seven faces' affinities 0.3 and 0.4 eV off on average, and up to 0.9 and 1.2; the surface energy is untested."}, "notes": ["The cut breaks 2.3 Ag–S (2.57 Å), 2.3 Ag–Se (2.67 Å), 2.3 Al–S (2.27 Å) and 2.3 Al–Se (2.39 Å) bonds per nm², for the two new faces together.", "The slab's two sides differ, so its energy and stress are their means, and any pair of numbers is in the order of the terminations.", "The slab is bare and stoichiometric. A learned potential (PET-OMat) chose its cut and starting positions, from which r²SCAN relaxed it, with its middle held. A reconstruction may have been missed.", "The remaining notes are on the crystal's structure and ground state.", "r²SCAN puts Cu's and Ag's filled d levels too high, so such a compound's gap is typically 0.6 to 1.1 eV too narrow, and can close."], "values": {"mean_surface_energy_J_per_m2": 0.49, "ionisation_energy_eV": [6.15, 6.16], "electron_affinity_eV": [4.06, 4.08], "ionisation_energy_hse06_eV": [6.61, 6.62], "electron_affinity_hse06_eV": [3.94, 3.95], "mean_tensile_surface_stress_averaged_over_directions_N_per_m": 0.5, "outer_atoms_move_out_from_slab_middle_A": [{"S": 0.25}, {"Se": 0.48}]}, "structure": {"cell": {"a": 5.763, "b": 5.96, "c": 10.63}, "sites": [["Ag", "4c", 0, 0.25, 0.1068], ["Al", "4c", 0, 0.25, 0.6213], ["Se", "4a", 0.2801, 0, 0.25], ["S", "4b", 0.25, 0.5515, 0]], "relaxed_in": "r²SCAN", "starting_structure": "a calculated one from the Open Quantum Materials Database", "slab": {"atoms": 40, "thickness_A": 20.7, "surface_cell": {"a": 6.74, "b": 6.74, "gamma": 104.1}}}, "ground_state": {"method": "r²SCAN", "program": "dft", "energy_above_hull_meV_per_atom": 4, "magnetic_order": "none"}, "run_times": {"this_property": ["The learned potential PET-OMat, first guess at the structure, which DFT may not use (8 atoms): 7 s on 4 vCPUs (Intel Xeon).", "The learned potential PET-OMat, screening and relaxations of candidate slabs, 3 runs (at most 128 atoms): from 92 s (1 face) to 6.0 min (14 faces) on 16 vCPUs (AMD EPYC), summing to 9.8 min.", "r²SCAN single point, 8 runs (cell with vacuum): from 12 s (24 atoms, 12 k-points) to 20 s (32 atoms, 12 k-points) on 16 vCPUs (AMD EPYC), summing to 2.3 min.", "r²SCAN single point, 7 runs: from 9 s (8 atoms, 60 k-points) to 34 s (24 atoms, 9 k-points, cell with vacuum) on 4 vCPUs (AMD EPYC), summing to 2.0 min.", "r²SCAN relaxation in a fixed cell, 6 runs (9 k-points, cell with vacuum): from 16 s (24 atoms, 5 steps) to 37 s (40 atoms, 6 steps) on 16 vCPUs (AMD EPYC), summing to 2.4 min.", "r²SCAN single point with band energies, 3 runs (cell with vacuum): from 43 s (40 atoms, 9 k-points, bands at 20 k-points) to 54 s (32 atoms, 12 k-points, bands at 29 k-points) on 16 vCPUs (AMD EPYC), summing to 2.4 min.", "r²SCAN single point with band energies, 2 runs (8 atoms, bands at 1 k-point): 7 s (4×4×4 k-mesh) and 8 s (48 k-points) on 4 vCPUs (AMD EPYC).", "HSE06 single point with band energies (8 atoms, 4×4×4 k-mesh, bands at 3 k-points): 31 s on 16 vCPUs (AMD EPYC).", "HSE06 single point, 3 runs (24 atoms, cell with vacuum): from 27 s (4 k-points) to 36 s (6 k-points) on 16 vCPUs (AMD EPYC), summing to 98 s.", "Together these used 5.2 vCPU-hours.", "These runs were for 3 cuts of its faces together."]}}